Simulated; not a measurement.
{"formula": "TlBe2NpCl8", "space_group": "R-3", "property": "magnetic ground state among collinear orders", "method": {"name": "r²SCAN+rVV10", "program": "dft", "known_error": "On compounds of Ce, Yb and the actinides in our tests, it told rightly whether a magnet has a net moment or is an antiferromagnet in 29 of 41, and gave moments to 30 of 43 that have no magnetic order."}, "notes": ["The moments are spins alone, and a site's is that within a sphere whose radius is about 0.4 of its atom's shortest bond.", "The values with spin–orbit coupling rest on a further run, with no atom moved and the spins started along c. All the others leave it out. A small change in an actinide's spin doesn't show that the coupling matters little.", "A partly filled 5f shell has several states in r²SCAN, and a calculation can end in one that is up to 0.1 eV per atom above the lowest, with another gap and another ranking of the magnetic orders.", "The moments on neptunium are the spins alone, without the orbital moment, which opposes the spin and is usually as large or larger. The real moments on neptunium, and their order, may be quite different, or they may vanish.", "r²SCAN puts the filled 5f levels of neptunium too high and the empty ones too low, so the real gap may be much wider than r²SCAN's, as it was by 1.5 to 2 eV in our tests of three dioxides."], "caution": "Some of these results are doubtful; see the notes after them.", "structure": {"cell": {"a": 6.122, "c": 27.071}, "sites": [["Tl", "3a", 0, 0, 0], ["Be", "6c", 0, 0, 0.2563], ["Np", "3b", 0, 0, 0.5], ["Cl", "6c", 0, 0, 0.3276], ["Cl", "18f", 0.0205, 0.323, 0.7719]], "relaxed_in": "r²SCAN+rVV10", "starting_structure": "a calculated one from the Alexandria database"}, "values": {"magnetic_order": "ferromagnetic", "kind_of_order_is_decided_in_this_method": false, "net_moment_μB_per_formula_unit": 4.0, "magnetisation_T": 0.16, "site_moments_μB": {"Np": 3.7}, "with_spin_orbit": {"sizes_of_spin_moments_μB": {"Np": 3.57}, "net_spin_moment_μB_per_formula_unit": 3.88}, "without_it_on_the_same_k_points": {"sizes_of_spin_moments_μB": {"Np": 3.7}, "net_spin_moment_μB_per_formula_unit": 4.0}, "list_of_orders": [{"order": "spins opposed in 2/3 of the Np–Np pairs at 6.12 Å and 2/3 at 9.69 Å", "energy_meV_per_magnetic_atom": -0.1}, {"order": "spins opposed in none of the Np–Np pairs at 6.12 Å and all at 9.69 Å", "energy_meV_per_magnetic_atom": -0.1}, {"order": "parallel spins", "energy_meV_per_magnetic_atom": 0}, {"order": "spins opposed in 2/3 of the Np–Np pairs at 6.12 Å and 1/3 at 9.69 Å", "energy_meV_per_magnetic_atom": 0.2}]}, "ground_state": {"method": "r²SCAN+rVV10", "program": "dft", "energy_above_hull_meV_per_atom": 62}, "notes_on_the_results": {"notes": ["By their coarse meshes of k-points, the list's energies can be several meV off.", "The lowest orders that were compared lie within 1 meV per magnetic atom of each other, so in this method the crystal would order only below about 10 K, if at all, unless other pairs of spins couple more strongly.", "The magnetic order is undecided, since the lowest states are too close to rank with confidence. One of them has opposed spins and no net moment, and the values are for another.", "This is the lowest state found from seven collinear starts. The list's distances and energies, per Np, are from rougher runs with fewer k-points, on the structure relaxed from parallel spins. With the full k-points, and relaxed only where that promised a gain, the best other state lies within 0.1 meV per Np of it."]}}